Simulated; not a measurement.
{"formula": "Pr5Si2O8(SeO3)3F", "space_group": "P-1", "property": "point defect", "of": {"defect": "S on F's site"}, "method": {"name": "r²SCAN supercell at one k-point, searched from several starting structures in PBEsol, relaxed in VASP, given its energies by single points in our DFT code, corrected for its size, and set against HSE06's band edges", "program": "VASP 6.6.1 for the supercells' structures, with our DFT code for their energies, our DFT code for the band edges and the permittivity, and pydefect 0.10.1 for the correction", "known_error": "Twenty-four acceptors' levels were 0.26 eV from measured ones on average, and mostly too deep; formation energies were 0.5 eV off for Schottky and Frenkel pairs, nearly all in halides, and a like calculation of neutral oxygen vacancies was 0.8 eV off. All those tests but the oxygen vacancies' had VASP's energies for the supercells, and not our DFT code's. The cells weren't relaxed again in our DFT code, which would usually change the energies only slightly. A capture's relaxation and emission peak are more sensitive to that."}, "notes": ["Charges from +3 to −1 were calculated, in a supercell of 112 atoms whose images lie 9.9 Å apart. There, at one mean-value k-point, away from Γ, VASP relaxed 16 defect structures with PBEsol, and then, with r²SCAN, the best at each charge that the defect held. A relaxation stops, often at its first step in the second functional, once it is predicted to gain under 4 meV more in the first or 8 meV in the second, and that gain is counted. One that runs out of steps may have up to 50 meV left. The size correction (after Kumagai and Oba) uses a static permittivity of 10.9 to 17.3 by axis.", "Aligned by the mean electrostatic potential, HSE06's valence-band top lies 0.70 eV below r²SCAN's, and its conduction-band bottom 0.37 eV above r²SCAN's, whose gap is 4.52 eV with the supercell's settings. The 4f electrons of Pr are held in the core, so any band edge, level or trapping that they would bring is left out. Unless it is said below, a deep level stays put while those edges move, so its depth changes by that edge's shift.", "The competing phases have Pr only as trivalent, so a real phase with another valence could raise the defect's least cost.", "A real Pr ion may take a hole itself, and turn tetravalent, so a state or level that has holes on other atoms may not be real.", "The remaining notes are on the crystal's structure and ground state.", "Pr is calculated as trivalent, with its 4f electrons held in the core, so their moment and levels are left out. Its PAW file is pslibrary's, regenerated with an added f projector that was set by agreement with VASP.", "Pr's filled 4f level can really lie above the anions' bands, and narrow the gap greatly.", "The gap in r²SCAN is usually too narrow, unless a real 4f level lies inside it."], "values": {"host_band_gap_eV": 5.58, "stable_charges": [3, 2, 1, -1], "further_charges_may_be_stable": true, "transition_levels": [{"charges": "+3/+2", "above_valence_band_eV": 1.58, "below_conduction_band_eV": 4.0}, {"charges": "+2/+1", "above_valence_band_eV": 1.75, "below_conduction_band_eV": 3.83}, {"charges": "+1/-1", "above_valence_band_eV": 2.34, "below_conduction_band_eV": 3.25}], "formation_energy_with_fermi_level_at_valence_band_top_eV": {"+3": null, "+2": 1.05, "+1": 2.81, "0": 5.55, "-1": 7.48}, "formation_energy_with_fermi_level_in_mid_gap_eV": 4.69, "growth_for_these_energies": {"favours_the_defect": "most", "chemical_potentials_from_elements_at_0_K_eV": {"S": -2.62, "F": -4.14}, "in_equilibrium_with": ["elemental Se", "solid Pr₂(SeO₃)₃ from the Materials Project", "solid Pr₂SiO₅ (structure by analogy)", "solid Pr₂Si₂O₇ from the Materials Project", "solid Pr₂O₂(SO₄) (structure by analogy)"]}, "unpaired_electrons": {"+3": null, "+2": 1, "+1": 0, "-1": 0}, "capture_of_a_carrier": {"charge_before": 0, "captures": "electron", "zero_phonon_line_eV": 3.66, "relaxation_energy_eV": 1.31, "mean_phonon_energy_meV": 51, "huang_rhys_factor": 25.5, "classical_barrier_to_nonradiative_capture_eV": 1.05, "emission_peak_if_radiative_eV": 2.35, "emission_width_at_300_K_eV": 0.7}}, "structure": {"cell": {"a": 7.059, "b": 9.865, "c": 12.927, "alpha": 70.55, "beta": 76.87, "gamma": 69.47}, "sites": [["Pr", "2i", 0.0951, 0.1365, 0.3961], ["Pr", "2i", 0.298, 0.9738, 0.7365], ["Pr", "2i", 0.2983, 0.4185, 0.6228], ["Pr", "2i", 0.3107, 0.9197, 0.1441], ["Pr", "2i", 0.3524, 0.4701, 0.2605], ["Si", "2i", 0.1183, 0.7229, 0.3832], ["Si", "2i", 0.4779, 0.7941, 0.5287], ["Se", "2i", 0.0836, 0.6273, 0.8386], ["Se", "2i", 0.0869, 0.226, 0.8924], ["Se", "2i", 0.464, 0.2932, 0.0264], ["O", "2i", 0.0214, 0.9053, 0.3448], ["O", "2i", 0.0227, 0.0852, 0.8733], ["O", "2i", 0.0296, 0.6277, 0.3326], ["O", "2i", 0.0896, 0.6615, 0.5178], ["O", "2i", 0.0944, 0.8019, 0.7617], ["O", "2i", 0.0961, 0.3772, 0.2289], ["O", "2i", 0.143, 0.1614, 0.0221], ["O", "2i", 0.2456, 0.905, 0.526], ["O", "2i", 0.293, 0.5151, 0.78], ["O", "2i", 0.3224, 0.1947, 0.8112], ["O", "2i", 0.3542, 0.6904, 0.3185], ["O", "2i", 0.3626, 0.6732, 0.0881], ["O", "2i", 0.3778, 0.1703, 0.587], ["O", "2i", 0.4284, 0.1968, 0.3692], ["O", "2i", 0.4388, 0.692, 0.8711], ["O", "2i", 0.4537, 0.8987, 0.9499], ["O", "2i", 0.4916, 0.3879, 0.4418], ["F", "2i", 0.3468, 0.0482, 0.2565]], "relaxed_in": "r²SCAN", "starting_structure": "a calculated one from the Materials Project"}, "ground_state": {"method": "r²SCAN", "program": "our DFT code", "energy_above_hull_meV_per_atom": 0, "magnetic_order_without_4f_moments": "none"}, "notes_on_the_results": {"notes": ["The formation energies and levels are from single points in our DFT code with r²SCAN, at the same k-point, on the structures that VASP relaxed: the perfect cell's and the defect's at charges of +3, +2, +1, 0 and −1. The elements' energies are our DFT code's too, as the chemical potentials are. The structures, the spins, the orbitals that decide which states count and the relaxation that follows a capture are VASP's. So are r²SCAN's own gap and band edges above, and the energy by which the perfect crystal traps a carrier, which therefore compares only roughly with the energies here. Our DFT code holds the 4f electrons of Pr in the core too, with an f projector that was set by agreement with VASP.", "The level (+1/−1) takes more than one electron at once (negative U), and there the charge 0 lies 0.41 eV higher.", "At a charge of −1, it has 3 Pr at 2.65 to 2.90 Å, 2 Se at 2.75 to 2.84 Å and 6 O at 2.80 to 3.09 Å, where F had 3 Pr at 2.33 to 2.46 Å and 5 O at 2.65 to 3.22 Å, and lies 0.9 Å off the site, and 2 O atoms have moved 0.7 Å away from the defect's site. At a charge of +1, it has 1 O at 1.71 Å, where F had 3 Pr at 2.33 to 2.46 Å and 2 O at 2.65 to 2.69 Å (of which 3 Pr are now 2.73 to 3.99 Å away and 2 O are now 3.17 to 3.65 Å away), and lies 1.5 Å off the site, and 2 O atoms have moved 0.8 to 1.1 Å off their sites. At a charge of +2, with one unpaired electron and 56% of the atoms' spin on one Se, it has 2 O at 1.54 to 1.66 Å, where F had 3 Pr at 2.33 to 2.46 Å and 2 O at 2.65 to 2.69 Å (of which 3 Pr are now 2.84 to 4.28 Å away and 2 O are now 3.52 to 3.84 Å away), and lies 1.7 Å off the site, and one Pr atom has moved 0.9 Å away from the defect's site. At a charge of +3, it has 2 O at 1.61 to 1.65 Å, where F had 3 Pr at 2.33 to 2.46 Å and 2 O at 2.65 to 2.69 Å (of which 3 Pr are now 2.87 to 4.19 Å away and 2 O are now 3.48 to 3.76 Å away), and lies 1.7 Å off the site, and one Pr atom has moved 0.9 Å away from the defect's site.", "At a charge of 0 the defect can capture an electron from the conduction-band bottom, which frees 3.66 eV. The atoms then move, by 4.6 amu^½ Å in mass-weighted distance, and give 1.31 eV to phonons, so the emission peaks at 2.35 eV. Of that relaxation, 0.32 eV is the correction for the cell's size, mostly for the ions' polarisation beyond it. The motion and its forces are only those within the cell. By the forces that set off that motion, the phonons' mean energy is 51 meV, and so the Huang–Rhys factor is 25. That makes the band 0.61 eV wide at half its height in the cold, and 0.70 eV at 300 K. The two states' parabolas cross 1.0 eV up, which is the classical barrier to capture without light. Any error in HSE06's gap passes into these energies. This capture is at the level (0/−1), 1.92 eV above the valence-band top and 3.66 eV below the conduction-band bottom. That isn't among the levels above, since the state at a charge of 0 misses being stable by 0.41 eV where it comes nearest. In that state, with one unpaired electron and 82% of the atoms' spin on one S and one O, it has 5 O at 2.44 to 2.95 Å, 3 Pr at 2.67 to 2.89 Å and 2 Se at 2.77 to 2.95 Å, where F had 3 Pr at 2.33 to 2.46 Å and 4 O at 2.65 to 3.05 Å, and lies 0.9 Å off the site. Stiff modes rule the phonons' mean energy, so the Huang–Rhys factor is a lower bound. The electron is taken from its band's edge, though by this method it first traps itself in this crystal, by 1.42 eV, which would lower the zero-phonon line by as much. In our tests in GaN, this method's emission peaks were 0.15 to 0.9 eV too low.", "F₂ and O₂ are taken as no richer than at 1000 K and 1 bar, and all else is at 0 K. With the Fermi level near enough to the valence-band top its energy is below zero, so it would form until it had pushed the Fermi level back.", "The charge +2 is stable by only 0.08 eV, which is within this method's error, so it may not be stable at all. No charge more positive than +3 was calculated, though it may reach one, so a level may be missing, and the formation energy too high. Only the nearest neighbours are listed, so longer bonds may be left out. HSE06 often makes so wide a gap too narrow, by a few tenths of an eV or, in the widest, by over 2 eV, so levels may lie further from one edge or both than is given, and one just inside the true gap may be missed. The edges' error also passes into the formation energies of charged states, and of those with a shallow or localised carrier.", "With two or more holes, this defect may have a lower structure than the search found, since the atoms around it can then bond or move in more ways than were tried. So the values that this is likeliest to change aren't given, and the others are for the structures that were found."]}, "run_times": {"this_property": ["Our DFT code, r²SCAN single point (56 atoms, 18 k-points): 17 s on 16 vCPUs (AMD EPYC).", "Our DFT code, HSE06 single point with band energies (56 atoms, 8 k-points, bands at 5 k-points): 8.6 min on 32 vCPUs (AMD EPYC).", "Our DFT code, r²SCAN single point with band energies (56 atoms, 24 k-points, bands at 4 k-points): 16 s on 16 vCPUs (AMD EPYC).", "Our DFT code, r²SCAN DFPT Γ-point phonons, permittivity and Born charges with their ground state (56 atoms, 18 k-points, 32-point k-mesh for the field's response in a reduced basis): 3.9 h on 16 vCPUs (AMD EPYC).", "pydefect, finite-size charge corrections, 19 runs: 2 to 4 s each on 4 vCPUs (AMD EPYC), summing to 53 s.", "Our DFT code, r²SCAN single point, 6 runs (112 atoms, 1 k-point): from 14 s to 2.5 min (spin-polarised, charged cell) on 16 vCPUs (Intel Xeon), summing to 6.2 min.", "Its runs, timed or not, include those on the perfect crystal, and any on an element, but not those behind its hull of competing phases."]}}